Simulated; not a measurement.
{"formula": "Ca4NiO6", "space_group": "R-3c", "property": "Seebeck coefficient against doping and temperature", "of": {"carriers": "holes"}, "method": {"name": "Boltzmann equation at a constant relaxation time, on r²SCAN+U's bands with spin–orbit coupling", "program": "The DFT code and BoltzTraP2 26.3.1", "known_error": "In our only tests with gaps over 1 eV in r²SCAN, on three oxides and TiCoSb, whose gaps reach 2.2 eV, it fell short of all 14 measured coefficients, typically by a third."}, "notes": ["BoltzTraP2 interpolated the bands from 87 k-points that symmetry leaves distinct, and misses further points near the edges by about 3 meV.", "Each mass is that of one parabolic band with as many holes and the same conductivity or Seebeck coefficient.", "The values without an axis are for grains of all orientations side by side.", "While one sign of carrier conducts, the coefficient depends on how the relaxation time changes with energy, and not on its length. The second set of values has scattering in proportion to the density of states, which in doped crystals missed measurements by more, nearly always falling short, and sometimes had the wrong sign.", "Doping only moves the Fermi level in the static crystal's bands, which is crude at 10²¹ per cm³. Phonon drag and polarons are left out, and whether the crystal can be so doped or so heated isn't calculated.", "The remaining notes are on the crystal's structure and ground state.", "In a compound of low-spin Fe, Co or Ni without moments, the gap in r²SCAN+U can be too wide as well as too narrow."], "caution": "Some of these results are doubtful; see the notes after them.", "values": {"net_doping_per_cm3": [1e+18, 1e+19, 1e+20, 1e+21], "seebeck_coefficient_microvolt_per_K": {"300 K": [781, 583, 385, 193], "600 K": [853, 654, 456, 259], "900 K": [893, 697, 499, 301]}, "seebeck_coefficient_with_scattering_by_density_of_states_microvolt_per_K": {"300 K": [724, 526, 330, 150], "600 K": [826, 627, 429, 236], "900 K": [875, 683, 485, 290]}, "seebeck_coefficient_by_axis_microvolt_per_K": {"a": {"300 K": [777, 578, 381, 188], "600 K": [858, 659, 461, 266], "900 K": [909, 714, 516, 320]}, "c": {"300 K": [786, 588, 390, 197], "600 K": [848, 649, 451, 253], "900 K": [875, 678, 480, 281]}}, "conductivity_over_relaxation_time_1e18_per_ohm_m_s": {"300 K": [0.0033, 0.033, 0.32, 2.9], "600 K": [0.0021, 0.021, 0.21, 2.0], "900 K": [0.0016, 0.016, 0.16, 1.6]}, "conductivity_over_relaxation_time_by_axis_1e18_per_ohm_m_s": {"a": {"300 K": [0.0024, 0.024, 0.24, 2.1], "600 K": [0.0015, 0.015, 0.15, 1.5], "900 K": [0.0013, 0.013, 0.13, 1.2]}, "c": {"300 K": [0.0049, 0.049, 0.48, 4.3], "600 K": [0.0031, 0.031, 0.31, 3.0], "900 K": [0.0023, 0.023, 0.23, 2.2]}}, "undoped_seebeck_coefficient_microvolt_per_K": {"900 K": -642}, "undoped_seebeck_coefficient_with_scattering_by_density_of_states_microvolt_per_K": {"900 K": -862}, "undoped_seebeck_coefficient_by_axis_microvolt_per_K": {"a": {"900 K": -735}, "c": {"900 K": -477}}, "undoped_conductivity_over_relaxation_time_1e18_per_ohm_m_s": {"900 K": 0.00014}, "undoped_conductivity_over_relaxation_time_by_axis_1e18_per_ohm_m_s": {"a": {"900 K": 0.00014}, "c": {"900 K": 0.00015}}, "undoped_carriers_of_each_sign_per_cm3": {"900 K": 1.9e+16}, "fermi_level_below_the_valence_band_top_eV": {"300 K": [-0.18, -0.12, -0.06, 0.0], "600 K": [-0.42, -0.3, -0.18, -0.06], "900 K": [-0.67, -0.49, -0.31, -0.13]}, "conductivity_mass_in_electron_masses": {"300 K": [8.6, 8.7, 8.8, 9.9], "600 K": [14, 14, 14, 14], "900 K": [17, 17, 17, 18]}, "seebeck_mass_in_electron_masses": {"300 K": [9.3, 9.3, 9.3, 9.0], "600 K": [8.1, 8.1, 8.1, 7.9], "900 K": [7.5, 7.5, 7.5, 7.4]}, "highest_power_factor_over_relaxation_time_1e10_W_per_m_K2_s": {"300 K": 11, "600 K": 13, "900 K": 14}, "doping_at_that_power_factor_per_cm3": {"300 K": 1e+21, "600 K": 1e+21, "900 K": 1e+21}, "seebeck_coefficient_at_that_power_factor_microvolt_per_K": {"300 K": 193, "600 K": 259, "900 K": 301}, "gap_of_these_bands_eV": 1.87}, "structure": {"cell": {"a": 9.094, "c": 11.077}, "sites": [["Ca", "6a", 0, 0, 0.25], ["Ca", "18e", 0.3715, 0, 0.25], ["Ni", "6b", 0, 0, 0], ["O", "36f", 0.0297, 0.1847, 0.4005]], "relaxed_in": "r²SCAN+U (U = 2.4 eV on Ni)", "starting_structure": "a guess, made by putting other elements into another crystal's structure, and relaxing or resizing it with learned potentials"}, "ground_state": {"method": "r²SCAN+U", "program": "dft", "energy_above_hull_meV_per_atom": 4, "magnetic_order": "none"}, "notes_on_the_results": {"notes": ["The holes are so heavy that they may hop rather than move in bands, which the calculation assumes.", "The bands have a gap of 1.87 eV, against a gap of 1.87 eV without spin–orbit coupling.", "Within 0.3 eV of their top, the valence bands have maxima at the zone-boundary point k = (0.5, 0.5, 0) (3 valleys), at the zone-boundary point k = (0, 1, 0.5) (one valley, 0.07 eV lower), at Γ (one valley, 0.09 eV lower), at Γ (one valley, shared by 2 bands, 0.12 eV lower) and further off at other points. Here k is in the reciprocal axes of the conventional cell. Valleys with a barrier of under 15 meV between them count as one.", "The undoped values hang on the gap, and the coefficient above all on the assumption that electrons and holes have the same relaxation time. At 900 K they hold only for a perfect crystal, since a real one's defects can outnumber so few carriers. At 900 K the coefficient can be tens of μV/K off, since the sums count no state over 18 kT from the Fermi level. At 300 and 600 K the gap is too wide for the sums to give them.", "The highest power factor is sought among the dopings of 10¹⁷ to 10²¹ per cm³ that give the coefficient the carriers' own sign, and leave the Fermi level within 0.5 eV of the gap. At 300, 600 and 900 K it is still rising at one of those limits."]}, "run_times": {"this_property": ["r²SCAN+U+SOC single point with band energies, 2 runs (22 atoms, 32 k-points): 23 s (bands at 23 k-points) and 59 s (bands at 104 k-points) on 16 vCPUs (AMD EPYC).", "BoltzTraP2, band interpolation and Boltzmann transport (22 atoms, 22 bands, 87 irreducible k-points): 5 s on 4 vCPUs (AMD EPYC).", "BoltzTraP2, band interpolation and search for valleys (22 atoms, 22 bands, 87 irreducible k-points): 2 s on 4 vCPUs (AMD EPYC).", "Together these used 22 vCPU-minutes."]}}